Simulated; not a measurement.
{"formula": "BaYPuO6", "space_group": "P-31c", "property": "electric field gradients and quadrupole couplings", "method": {"name": "r²SCAN+U (U = 1 eV on Pu)", "program": "dft", "known_error": "In our tests on 74 crystals, none a known magnet or with a U, 83 quadrupole couplings lay typically 10% from the measured ones, but small ones can be far off, and in four salts with nearly degenerate d orbitals Fe's Mössbauer splittings were mostly 1.6 to 3 times too large."}, "notes": ["The gradients are for atoms at rest. Vzz is the tensor's principal value of largest size. A coupling is the size of eQVzz/h, for the isotope's tabulated quadrupole moment Q (Stone, IAEA, INDC(NDS)-0833, 2021).", "Spin–orbit coupling is left out, which can move the gradients at and beside Pu. In our tests it moved some heavy elements' by next to nothing, and Bi's in Bi₂Se₃ by over half.", "The gradients are those of the magnetic state, whose order, uneven filling of the orbitals or slight distortion can give a site a gradient or an asymmetry that the structure's symmetry forbids. Where it makes a site's atoms differ, the largest is given. An NQR line leaves out the hyperfine field of that order, which would split it.", "The remaining notes are on the crystal's structure and ground state.", "With spin–orbit coupling a gap in r²SCAN+U is usually too narrow, so it needn't be nearer the real one than the gap without.", "r²SCAN+U can choose the wrong magnetic order, or give one to a crystal that really has none."], "caution": "The crystal's structure or ground state is in some doubt; see the notes after the results.", "structure": {"cell": {"a": 5.799, "c": 10.887}, "sites": [["Ba", "2b", 0, 0, 0], ["Y", "2c", "1/3", "2/3", 0.25], ["Pu", "2d", "2/3", "1/3", 0.25], ["O", "12i", 0.033, 0.3907, 0.6492]], "relaxed_in": "r²SCAN+U (U = 1 eV on Pu)", "starting_structure": "a calculated one from the Alexandria database"}, "values": {"sites": {"Ba": {"Vzz_1e21_V_per_m2": -2.57, "asymmetry": 0.0, "isotope": "137Ba", "quadrupole_coupling_size_MHz": 14.7, "highest_NQR_line_MHz": 7.34}, "Y": {"Vzz_1e21_V_per_m2": 7.64, "asymmetry": 0.0}, "Pu": {"Vzz_1e21_V_per_m2": null}, "O": {"Vzz_1e21_V_per_m2": 4.93, "asymmetry": 0.11, "Vzz_axis": "towards a neighbouring Pu", "isotope": "17O", "quadrupole_coupling_size_MHz": 3.05, "highest_NQR_line_MHz": 0.914}}}, "ground_state": {"method": "r²SCAN+U", "program": "dft", "energy_above_hull_meV_per_atom": 89, "magnetic_order": "ferromagnetic", "kind_of_order_is_decided_in_this_method": false}, "notes_on_the_results": {"notes": ["In 10²¹ V/m², Vzz comes out as +19.5 (asymmetry 0.00) at Pu. That isn't given as a value, since the f shell may be partly filled, and this calculation can't be relied on for which of its orbitals are filled.", "Among the atoms of O, Vzz lies along 6 different directions.", "By Löwdin's projections, O's p orbital along the axis of Vzz holds 1.49 electrons, and the two across it 1.63 each on average. These counts move charge from anions to cations, so they compare only between sites with like neighbours, and to about 0.03 electron. In our tests an imbalance of under 0.2 electron followed the gradient poorly.", "The remaining notes are on the crystal's structure and ground state.", "The ground state's moments on plutonium are the spins alone, without the orbital moments that spin–orbit coupling brings. The real moments on plutonium, and their order, may be quite different, or they may vanish.", "The magnetic order is undecided, since the lowest states are too close to rank with confidence.", "The gap depends on the order: in r²SCAN+U and on the same k-points, another state, with opposed spins and no net moment, has a gap that is 0.06 eV wider.", "The electrons with a U may settle in several states, and this is the lowest that a search found in this cell."]}, "run_times": {"this_property": ["r²SCAN+U single point with electric field gradients (18 atoms, 150 k-points, spin-polarised): 31 s on 16 vCPUs (Intel Xeon).", "r²SCAN+U single point (18 atoms, 150 k-points, spin-polarised): 34 s on 16 vCPUs (Intel Xeon).", "Together these used 17 vCPU-minutes."]}}